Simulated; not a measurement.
{"formula": "Ti5Cu2Ga5", "space_group": "C2/m", "property": "electric field gradients and quadrupole couplings", "method": {"name": "r²SCAN", "program": "dft", "known_error": "In our tests on 74 crystals, none a known magnet or with a U, 83 quadrupole couplings lay typically 10% from the measured ones, but small ones can be far off, and in four salts with nearly degenerate d orbitals Fe's Mössbauer splittings were mostly 1.6 to 3 times too large."}, "notes": ["The gradients are for atoms at rest. Vzz is the tensor's principal value of largest size. A coupling is the size of eQVzz/h, for the isotope's tabulated quadrupole moment Q (Stone, IAEA, INDC(NDS)-0833, 2021). A site's number counts its element's sites in the structure's order.", "The gradients are those of the magnetic state, whose order, uneven filling of the orbitals or slight distortion can give a site a gradient or an asymmetry that the structure's symmetry forbids. Where it makes a site's atoms differ, the largest is given. An NQR line leaves out the hyperfine field of that order, which would split it.", "The remaining notes are on the crystal's structure and ground state.", "r²SCAN can give a metal moments that are too large, or that the real one lacks, and can choose the wrong order."], "caution": "Some of these results are doubtful; see the notes after them.", "structure": {"cell": {"a": 13.406, "b": 4.099, "c": 8.371, "beta": 127.55}, "sites": [["Ti", "2a", 0, 0, 0], ["Ti", "4i", 0.0978, 0, 0.7831], ["Ti", "4i", 0.1726, 0, 0.5185], ["Cu", "4i", 0.3483, 0, 0.9488], ["Ga", "2d", 0, 0.5, 0.5], ["Ga", "4i", 0.2589, 0, 0.2086], ["Ga", "4i", 0.4356, 0, 0.7403]], "relaxed_in": "r²SCAN", "starting_structure": "a calculated one from the Alexandria database"}, "values": {"sites": {"Ti1": {"Vzz_1e21_V_per_m2": -5.63, "asymmetry": 0.85, "isotope": "49Ti", "quadrupole_coupling_size_MHz": 33.6, "highest_NQR_line_MHz": 6.64}, "Ti2": {"Vzz_1e21_V_per_m2": -4.26, "asymmetry": 0.3, "isotope": "49Ti", "quadrupole_coupling_size_MHz": 25.4, "highest_NQR_line_MHz": 5.4}, "Ti3": {"Vzz_1e21_V_per_m2": -2.07, "asymmetry": 0.5, "isotope": "49Ti", "quadrupole_coupling_size_MHz": 12.4, "highest_NQR_line_MHz": 2.58}, "Cu": {"Vzz_1e21_V_per_m2": 2.01, "asymmetry": 0.41, "Vzz_axis": "towards a neighbouring Ga", "isotope": "63Cu", "quadrupole_coupling_size_MHz": 10.7, "highest_NQR_line_MHz": 5.49}, "Ga1": {"Vzz_1e21_V_per_m2": -5.84, "asymmetry": 0.86, "isotope": "69Ga", "quadrupole_coupling_size_MHz": 24.2, "highest_NQR_line_MHz": 13.5}, "Ga2": {"Vzz_1e21_V_per_m2": 8.58, "asymmetry": 0.67, "isotope": "69Ga", "quadrupole_coupling_size_MHz": 35.5, "highest_NQR_line_MHz": 19.0}, "Ga3": {"Vzz_1e21_V_per_m2": 6.58, "asymmetry": 0.68, "isotope": "69Ga", "quadrupole_coupling_size_MHz": 27.2, "highest_NQR_line_MHz": 14.6}}}, "ground_state": {"method": "r²SCAN", "program": "dft", "energy_above_hull_meV_per_atom": 46, "magnetic_order": "antiferromagnetic"}, "notes_on_the_results": {"notes": ["By Löwdin's projections, Cu's d orbitals hold 9.66 electrons, and dxy + dx²−y² − (dxz + dyz)/2 − dz² is −0.05, with z along the axis of Vzz. These counts move charge from anions to cations, so they compare only between sites with like neighbours, and to about 0.03 electron. A positive imbalance makes Vzz more positive, but uneven p orbitals, which aren't counted, often outweigh it.", "At Ti1, Ti2, Ti3, Ga1, Ga2 and Ga3, a coarser mesh of k-points may change the gradient by up to a quarter, or by 0.04 × 10²¹ V/m² where it is small.", "Where the asymmetry is near 1, Vzz's sign and axis say little."]}, "run_times": {"this_property": ["r²SCAN single point with electric field gradients, 2 runs (24 atoms, spin-polarised): 2.7 min (240 k-points) and 39 min (567 k-points) on 16 vCPUs.", "r²SCAN single point (24 atoms, 288 k-points, spin-polarised): 6.5 min on 16 vCPUs (Intel Xeon).", "Together these used 13 vCPU-hours."]}}